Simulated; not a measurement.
{"formula": "HfTiIr", "space_group": "Imma", "property": "Mössbauer parameters", "of": {"nucleus": "193Ir"}, "method": {"name": "r²SCAN", "program": "dft", "known_error": "These runs use's own PAW data, which differ from the ground state's."}, "notes": ["Spin–orbit coupling is left out, which can move the gradients at and beside Hf and Ir. In our tests it moved some heavy elements' by next to nothing, and Bi's in Bi₂Se₃ by over half."], "values": {"sites": {"Ir": {"isomer_shift_mm_per_s": 1.61, "quadrupole_splitting_mm_per_s": -3.03, "Vzz_1e21_V_per_m2": -19.5, "asymmetry": 0.22, "Vzz_axis": "at 71° to its shortest bond (to Ti)"}}}, "structure": {"cell": {"a": 5.309, "b": 5.464, "c": 7.102}, "sites": [["Hf", "4e", 0, 0.25, 0.6314], ["Ti", "4c", 0.25, 0.25, 0.25], ["Ir", "4a", 0, 0, 0]], "relaxed_in": "r²SCAN", "starting_structure": "a calculated one from the Alexandria database"}, "ground_state": {"method": "r²SCAN", "program": "dft", "energy_above_hull_meV_per_atom": 0, "magnetic_order": "none"}, "notes_on_the_results": {"notes": ["The parameters are for atoms at rest. Velocities are for the γ ray of 73 keV. The splitting has the sign of eQVzz, for the ground level's tabulated quadrupole moment Q of +751 mb (Stone, IAEA, INDC(NDS)-0833, 2021).", "By Löwdin's projections in the DFT code, Ir's d orbitals hold 7.94 electrons, and dxy + dx²−y² − (dxz + dyz)/2 − dz² is +0.03, with z along the axis of Vzz. These counts move charge from anions to cations, so they compare only between sites with like neighbours, and to about 0.03 electron. A positive imbalance makes Vzz more positive, but uneven p orbitals, which aren't counted, often outweigh it.", "The isomer shift is against Ir metal, from the density at the nucleus by a straight line that is fitted to the measured shifts of 7 sites. So few sites make the known error itself unsure, and five of them are complex ions, which we calculated in salts of our own choice."]}, "run_times": {"this_property": ["r²SCAN single point with electric field gradients (6 atoms, 3,888 k-points): 2.3 min on 4 vCPUs (Intel Xeon).", "r²SCAN single point with electric field gradients on a coarser k-mesh as a check (6 atoms, 12×12×12 k-mesh): 41 s on 4 vCPUs (Intel Xeon).", "r²SCAN single point (6 atoms, 10×10×10 k-mesh): 29 s on 4 vCPUs (AMD EPYC).", "Together these used 14 vCPU-minutes."]}}